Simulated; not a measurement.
{"formula": "Ce5Fe2B6", "space_group": "R-3m", "property": "magnetocrystalline anisotropy and orbital moments", "method": {"name": "r²SCAN with spin–orbit coupling, by second variation with a local stand-in for r²SCAN's exchange–correlation kernel in the spins' response", "program": "dft", "known_error": "Our tests hardly cover such a crystal, and so don't give its error."}, "notes": ["None of the figures below is given as a value, since its Ce has a 4f moment, which semilocal functionals spread into a band, so that in our tests on CeRh₃B₂ and CePd₂Al₃, of three such metals, PBE's easy direction was wrong.", "The finest k-mesh has 1,568 points, with 117 empty bands and a smearing of 0.1 eV.", "The remaining notes are on the crystal's structure and ground state.", "r²SCAN leaves the 4f electron of trivalent Ce at the Fermi level, which can make an insulator a metal. A partly filled 4f shell has several states in r²SCAN, and a calculation can end in one that is up to 0.1 eV per atom above the lowest.", "r²SCAN can give a metal moments that are too large, or that the real one lacks, and can choose the wrong order."], "caution": "The crystal's structure or ground state is in some doubt; see the notes after the results.", "structure": {"cell": {"a": 5.317, "c": 24.791}, "sites": [["Ce", "3a", 0, 0, 0], ["Ce", "6c", 0, 0, 0.2507], ["Ce", "6c", 0, 0, 0.4165], ["Fe", "6c", 0, 0, 0.1185], ["B", "18g", 0.3321, 0, 0.5]], "relaxed_in": "r²SCAN", "starting_structure": "a calculated one from the Materials Project"}, "values": {"anisotropy_constant_MJ_per_m3": null}, "ground_state": {"method": "r²SCAN", "program": "dft", "energy_above_hull_meV_per_atom": 0, "magnetic_order": "ferrimagnetic", "kind_of_order_is_decided_in_this_method": false}, "notes_on_the_results": {"notes": ["Spin–orbit coupling is added to the collinear state by second variation. In r²SCAN the spin moments within atomic spheres are Ce1 0.77, Ce2 ±0.70, Ce3 ±0.70, Fe ±1.48 μB. The net spin moment gives μ₀M = 0.05 T. The magnetic atoms are taken to be those of Ce1, Ce2, Ce3 and Fe.", "The spins come out lying in the plane at right angles to c. Along c they cost 0.63 meV per magnetic atom more, so K = −3.48 MJ/m³, to within about 0.09 from the k-points and their smearing.", "Orbital moments within atomic spheres, in second variation, with the spins along c and then along a, and positive where parallel to the atom's spin: Ce1 −0.291 and −0.151; Ce2 −0.189 and −0.176; Ce3 −0.196 and −0.177; Fe 0.038 and 0.037 μB.", "In the calculated order, Fe spins are opposed in all of the Fe–Fe pairs at 3.89 Å and in none at 5.32 Å. In the calculated order, Ce spins are parallel out to 3.07 Å, and opposed in half of the Ce1–Ce2 pairs at 3.69 Å and in half of the Ce1–Ce3 pairs at 3.70 Å. An element's sites are numbered as they come in the structure. The real crystal's pattern can be another.", "The remaining notes are on the crystal's structure and ground state.", "The magnetic order is undecided, since most of the net moment is that of Ce spins, alone or in chains or layers, on which the other spins' couplings largely cancel, and no order was obtained that differs only in that these alternate.", "In its magnetic order, a distortion shifts atoms by up to 0.02 Å, which is averaged out in the structure that is given."]}, "run_times": {"this_property": ["r²SCAN single point with force-theorem magnetic anisotropy, 2 runs (13 atoms, 196 k-points, spin-polarised): 2.3 min and 4.2 min (1,568-point k-mesh for the non-self-consistent bands) on 16 vCPUs (AMD EPYC).", "pymatgen, Ewald sums of magnetic dipoles: 1 s on 4 vCPUs (AMD EPYC).", "Together these used 1.8 vCPU-hours."]}}